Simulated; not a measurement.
{"formula": "C8H5Cl2NO", "space_group": "P2_1/c", "property": "orbital make-up of the electronic states", "method": {"name": "r²SCAN+rVV10, with Löwdin's projections of the states", "program": "our DFT code", "known_error": "In our tests on 61 crystals, our DFT code and VASP agreed within 0.05 eV on a centre and 1 point on a share nine times in ten, but another choice of orbitals often changes a share by 10 to 60% of itself, and typically moves a centre by 0.1 eV, or by 0.3 for an early metal's d and 0.7 for a metal's p."}, "notes": ["Our DFT code projects the states on free atoms' orbitals, made orthogonal by Löwdin's method, and our own script averages over energy, so counts and shares are approximate.", "A shell's centre is the mean energy of the middle 80% of its filled states, over all its element's atoms, and its marks are the means around their 10% and 90% points. Its count includes its share of the bonds, so a formally empty shell has one too.", "Energies are from the valence-band top, and states are counted down to −12 eV. A shell may have gaps between its marks, so its centre is a mean and needn't be a level. Weight in a distant band can pull a mark far out, and the centre too.", "The shares of the highest filled and the lowest empty state are means over any states that are degenerate with them. Those within 0.3 eV can differ, since a flatter band nearby can outweigh that state.", "The rest of the states lies in shells that aren't named, such as most elements' outer s, or in no orbital, as between the atoms.", "The remaining notes are on the crystal's structure and ground state.", "In a crystal of molecules, the gap in r²SCAN+rVV10 was typically 35 to 45% narrower than by G₀W₀ in our tests."], "caution": "Some of these results are doubtful; see the notes after them.", "structure": {"cell": {"a": 11.196, "b": 5.938, "c": 14.665, "beta": 124.89}, "sites": [["C", "4e", 0.1255, 0.1856, 0.4758], ["C", "4e", 0.2068, 0.0508, 0.1127], ["C", "4e", 0.2217, 0.1423, 0.9647], ["C", "4e", 0.2307, 0.5685, 0.7029], ["C", "4e", 0.269, -0.0175, 0.0574], ["C", "4e", 0.318, 0.7606, 0.7352], ["C", "4e", 0.3555, 0.7066, 0.5901], ["C", "4e", 0.3799, 0.6702, 0.1802], ["H", "4e", 0.0624, 0.17, 0.5838], ["H", "4e", 0.1834, -0.0165, 0.2464], ["H", "4e", 0.3379, 0.6419, 0.305], ["H", "4e", 0.4021, 0.758, 0.546], ["H", "4e", 0.447, 0.5202, 0.2073], ["O", "4e", 0.065, 0.0235, 0.4155], ["N", "4e", 0.1226, 0.2551, 0.5622], ["Cl", "4e", 0.1127, 0.0163, 0.8308], ["Cl", "4e", 0.371, 0.213, 0.4773]], "relaxed_in": "r²SCAN+rVV10", "starting_structure": "a measured one from the Crystallography Open Database"}, "values": {"filled_shells": {"C 2p": {"electrons_per_atom": 2.6, "centre_eV": -5.1, "lower_mark_eV": -9.4, "upper_mark_eV": -1.0}, "H 1s": {"electrons_per_atom": 0.6, "centre_eV": -6.13, "lower_mark_eV": -10.0, "upper_mark_eV": -3.4}, "O 2p": {"electrons_per_atom": 4.6, "centre_eV": -3.9, "lower_mark_eV": -7.3, "upper_mark_eV": -1.2}, "N 2p": {"electrons_per_atom": 3.6, "centre_eV": -6.15, "lower_mark_eV": -10.4, "upper_mark_eV": -1.0}, "Cl 3p": {"electrons_per_atom": 5.0, "centre_eV": -3.27, "lower_mark_eV": -6.8, "upper_mark_eV": -1.9}}, "shares_within_0.3_eV_of_the_valence_band_top_percent": {"C 2p": 68, "N 2p": 21, "O 2p": 9, "Cl 3p": 2, "the rest": 1}, "shares_within_0.3_eV_of_the_conduction_band_bottom_percent": {"C 2p": 60, "Cl 3p": 18, "O 2p": 10, "N 2p": 4, "the rest": 9}, "shares_of_the_highest_filled_state_percent": {"C 2p": 68, "N 2p": 22, "O 2p": 8, "Cl 3p": 1, "the rest": 1}, "shares_of_the_lowest_empty_state_percent": {"C 2p": 60, "Cl 3p": 17, "O 2p": 10, "N 2p": 3, "the rest": 9}}, "ground_state": {"method": "r²SCAN+rVV10", "program": "our DFT code", "energy_above_hull_meV_per_atom": 276, "magnetic_order": "none"}, "notes_on_the_results": {"notes": ["What a shell has below the lowest energy that is counted, as in the 2s bands of N, O and F, is left out, so its count can be short. That limit may run through a band here, so the marks and centres of N 2p may depend on it.", "The remaining notes are on the crystal's structure and ground state.", "Its volume ends 6% smaller than in the measured structure from which it began. The calculation leaves out thermal and zero-point expansion."]}, "run_times": {"this_property": ["Our DFT code, r²SCAN+rVV10 single point with density of states (68 atoms, 45 k-points, 250-point k-mesh for the density of states): 2.2 min on 16 vCPUs (AMD EPYC)."]}}